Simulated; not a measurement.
{"formula": "BaZrO3", "space_group": "I4/mcm", "property": "point defect", "of": {"defect": "interstitial Zr"}, "method": {"name": "HSE06 supercell at one k-point, with the atoms held where r²SCAN left them after a search in PBEsol, and corrected for its size, with a higher spin's energy counted from its closed shell's by a second code", "program": "VASP 6.6.1, with our DFT code for the band gap and the permittivities, our DFT code for the energy of a higher spin against its closed shell, and pydefect 0.10.1 for the correction", "known_error": "This sort of defect wasn't checked systematically, but donors' levels deeper than 0.1 eV were 0.3 eV from measured ones on average, and anion vacancies' 0.5 eV. None of those checks against measurement had a state whose energy was counted from its closed shell's by a second code, as one is here."}, "notes": ["The remaining notes are on the crystal's structure and ground state.", "The gap in r²SCAN is typically 20 to 30% too narrow, by our tests."], "caution": "Some of these results are doubtful; see the notes after them.", "structure": {"cell": {"a": 5.946, "c": 8.412}, "sites": [["Ba", "4b", 0, 0.5, 0.25], ["Zr", "4c", 0, 0, 0], ["O", "4a", 0, 0, 0.25], ["O", "8h", 0.2429, 0.7429, 0]], "relaxed_in": "r²SCAN", "starting_structure": "a calculated one from the Materials Project"}, "values": {"host_band_gap_eV": 4.7, "stable_charges": [4, 3, 2, 0, -1, -2], "further_charges_may_be_stable": true, "transition_levels": [{"charges": "+4/+3", "above_valence_band_eV": 3.48, "below_conduction_band_eV": 1.22}, {"charges": "+3/+2", "above_valence_band_eV": 3.95, "below_conduction_band_eV": 0.75}, {"charges": "+2/0", "above_valence_band_eV": 4.12, "below_conduction_band_eV": 0.58}, {"charges": "0/-1", "above_valence_band_eV": 4.35, "below_conduction_band_eV": 0.34}, {"charges": "-1/-2", "above_valence_band_eV": 4.6, "below_conduction_band_eV": 0.1}]}, "ground_state": {"method": "r²SCAN", "program": "our DFT code", "energy_above_hull_meV_per_atom": 0, "magnetic_order": "none"}, "notes_on_the_results": {"notes": ["Charges from +4 to −2 were calculated, in a supercell of 60 atoms whose images lie 10.3 Å apart. There, at one mean-value k-point, away from Γ, VASP relaxed 21 defect structures with PBEsol, and then, with r²SCAN, the best at each charge that the defect held. A relaxation stops, often at its first step in the second functional, once it is predicted to gain under 4 meV more in the first or 8 meV in the second, and that gain is counted. One that runs out of steps may have up to 50 meV left. The size correction (after Kumagai and Oba) uses a static permittivity of 53.", "VASP then ran HSE06 on seven of the defect's structures and on the perfect cell, with the atoms held. Those are the states that were stable in r²SCAN or might become so, and the hybrid hasn't tested any other charge. The valence-band top is the perfect cell's highest level, moved by r²SCAN's step from its k-point to the true top, and the gap of 4.7 eV is HSE06's by our DFT code.", "As the Fermi level rises through the gap, the defect's charge goes from +4 to +3, then +2, then 0, then −1, then −2. (+4/+3) lies 3.48 eV above the valence-band top and 1.22 eV below the conduction-band bottom. (+3/+2) lies 3.95 eV above the valence-band top and 0.75 eV below the conduction-band bottom. (+2/0) lies 4.12 eV above the valence-band top and 0.58 eV below the conduction-band bottom. It takes more than one electron at once, but there the charge +1 lies 0.05 eV higher, so near that a negative U isn't shown. (0/−1) lies 4.35 eV above the valence-band top and 0.34 eV below the conduction-band bottom. (−1/−2) lies 4.60 eV above the valence-band top and 0.10 eV below the conduction-band bottom.", "At a charge of +4, it has 5 O at 1.94 to 2.18 Å, and one Ba atom has moved 1.0 Å away from it. At a charge of +3, with one unpaired electron and 62% of the atoms' spin on one Zr, it has 4 O at 2.03 Å, and 2 Ba atoms have moved 0.7 Å away from it. At a charge of +2, with two unpaired electrons and 54% of the atoms' spin on one Zr, it has 4 O at 2.07 to 2.13 Å, and 2 Ba atoms have moved 0.7 Å away from it. At a charge of 0, with two unpaired electrons and 72% of the atoms' spin on one Zr, it has 4 O at 2.28 Å and 2 Ba at 2.67 to 2.69 Å. At a charge of −1, with three unpaired electrons and 60% of the atoms' spin on one Zr, it has 4 O at 2.29 Å and 2 Ba at 2.77 Å.", "Where a closed shell's last filled and first empty orbitals lay close in energy and were at least partly localised, our DFT code relaxed it in r²SCAN both without spin and as a triplet. For the charge of +2, where they lay 0.25 eV apart, the triplet was then relaxed in VASP too, and there it lies 0.06 eV lower than the closed shell, and so takes its place. So the spin at +2 is unsure in r²SCAN. Our DFT code then ran HSE06 on both spins, each held at its own structure in r²SCAN. The higher spin's energy is VASP's for the closed shell plus our DFT code's difference, and its atoms' spins are our DFT code's, by Hirshfeld's partition. In HSE06 the triplet at +2 is 0.02 eV lower than the closed shell, and takes its place. That is too near for HSE06 to settle the spin. No state with opposed spins and no net moment was sought.", "Where Zr has a partly filled d or f shell, its levels are less sure, since its structures and spins are r²SCAN's, and a hybrid too can misplace such a shell. That near the conduction-band bottom, and at so high a charge, (−1/−2) may not lie in the gap at all, given the error of the correction for the cell's size.", "Each charge's spin was chosen in PBEsol, unless a triplet was run as above, and at a k-point that splits degenerate levels, so a higher one may be the true one. Only its likeliest places were calculated, so a lower one may have been missed. Only the nearest neighbours are listed, so longer bonds may be left out.", "HSE06 often makes so wide a gap too narrow, by a few tenths of an eV or, in the widest, by over 2 eV, so levels may lie further from one edge or both than is given, and one just inside the true gap may be missed."]}, "run_times": {"this_property": ["Our DFT code, r²SCAN single point, 2 runs (10 atoms): 7 s (75 k-points) and 11 s (245 k-points) on 4 vCPUs (AMD EPYC).", "Our DFT code, HSE06 single point (10 atoms, 75 k-points): 12 s on 16 vCPUs (AMD EPYC).", "Our DFT code, r²SCAN single point with band energies (10 atoms, 5×5×5 k-mesh, bands at 4 k-points): 5 s on 4 vCPUs (AMD EPYC).", "Our DFT code, r²SCAN DFPT Γ-point phonons, permittivity and Born charges with their ground state (10 atoms, 75 k-points, further k-points of its own for the field's response): 11 s on 16 vCPUs (AMD EPYC).", "pydefect, finite-size charge corrections, 32 runs: 1 to 4 s each on 4 vCPUs, summing to 72 s.", "Our DFT code, r²SCAN relaxation of a supercell's atoms, to compare its spins, 2 runs (61 atoms, 1 k-point): 1.8 min (2 steps) and 6.6 min (spin-polarised, 4 steps) on 4 vCPUs (Intel Xeon).", "Our DFT code, HSE06 single point of a supercell, to compare its spins, 2 runs (61 atoms, 1 k-point): 6.1 min and 13 min (spin-polarised) on 4 vCPUs (Intel Xeon).", "Its runs, timed or not, include those on the perfect crystal, and the semilocal search for the defect's structures."]}}